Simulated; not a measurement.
{"formula": "AgGa5Sn", "space_group": "P4/mmm", "property": "electric field gradients and quadrupole couplings", "method": {"name": "r²SCAN", "program": "dft", "known_error": "In our tests on 74 crystals, 83 quadrupole couplings of various elements lay typically 10% from the measured ones, and within 25% four times in five, though small ones can be far off."}, "notes": ["The gradients are for atoms at rest. Vzz is the tensor's principal value of largest size. A coupling is the size of eQVzz/h, for the isotope's tabulated quadrupole moment Q (Stone, IAEA, INDC(NDS)-0833, 2021). A site's number counts its element's sites in the structure's order.", "Spin–orbit coupling is left out, which can move the gradients at and beside Sn. In our tests it moved some heavy elements' by next to nothing, and Bi's in Bi₂Se₃ by over half.", "The remaining notes are on the crystal's structure and ground state.", "r²SCAN puts grey tin, the reference for Sn, about 0.1 eV per atom too far below white tin, the metal (against the real difference in Mehl et al., arXiv:2010.07168). So a metal's formation energy can be about 0.1 eV too high for each Sn atom, as our fit to measured intermetallics also finds, with a wide scatter. That changes its energy above the hull only where elemental Sn is a competing phase."], "caution": "Some of these results are doubtful; see the notes after them.", "values": {"sites": {"Ag": {"Vzz_1e21_V_per_m2": -0.55, "asymmetry": 0.0}, "Ga1": {"Vzz_1e21_V_per_m2": -0.87, "asymmetry": 0.0, "Vzz_axis": "along c", "isotope": "69Ga", "quadrupole_coupling_size_MHz": 3.59, "highest_NQR_line_MHz": 1.8}, "Ga2": {"Vzz_1e21_V_per_m2": 1.23, "asymmetry": 0.96, "Vzz_axis": "at right angles to c", "isotope": "69Ga", "quadrupole_coupling_size_MHz": 5.08, "highest_NQR_line_MHz": 2.9}, "Sn": {"Vzz_1e21_V_per_m2": -0.87, "asymmetry": 0.0}}}, "structure": {"cell": {"a": 4.114, "c": 8.257}, "sites": [["Ag", "1a", 0, 0, 0], ["Ga", "1c", 0.5, 0.5, 0], ["Ga", "4i", 0, 0.5, 0.2442], ["Sn", "1d", 0.5, 0.5, 0.5]], "relaxed_in": "r²SCAN", "starting_structure": "a calculated one from the Alexandria database"}, "ground_state": {"method": "r²SCAN", "program": "dft", "energy_above_hull_meV_per_atom": 147, "magnetic_order": "none"}, "notes_on_the_results": {"notes": ["At Ga1, a coarser mesh of k-points changes the gradient by 11%.", "At Ga2, a coarser mesh of k-points changes the gradient by 9%.", "By Löwdin's projections, Ga1's p orbital along the axis of Vzz holds 0.64 electrons, and the two across it 0.70 each on average; Ga2's p orbital along the axis of Vzz holds 0.64 electrons, and the two across it 0.65 each on average. These counts move charge from anions to cations, so they compare only between sites with like neighbours, and to about 0.03 electron. In our tests an imbalance of under 0.2 electron followed the gradient poorly.", "At Ag and Sn, a coarser mesh of k-points may change the gradient by up to a quarter, or by 0.04 × 10²¹ V/m² where it is small.", "Where the asymmetry is near 1, Vzz's sign and axis say little."]}, "run_times": {"this_property": ["r²SCAN single point with electric field gradients (7 atoms, 2,744 k-points): 14 s on 16 vCPUs (Intel Xeon).", "r²SCAN single point with electric field gradients (7 atoms, 1,280 k-points): 12 s on 4 vCPUs (AMD EPYC).", "r²SCAN single point (7 atoms, 600 k-points): 15 s on 4 vCPUs (AMD EPYC).", "Together these used 5.5 vCPU-minutes."]}}